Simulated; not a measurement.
{"formula": "Cs2KScCl6", "space_group": "Fm-3m", "property": "Bader charges", "method": {"name": "r²SCAN+rVV10, with Bader's analysis of the density", "program": "our DFT code", "known_error": "In our tests on over 100 crystals, our DFT code's and VASP's mean charges of an element differed by 0.01 e in the median, and by about 0.3 e at most, in perchlorates, where our DFT code's match a calculation with all the electrons."}, "notes": ["A Bader charge is not an oxidation state: in a salt it's usually smaller, and in an alloy it also counts how the atoms share the space.", "Our own script averages the atoms' charges, and gives any maximum of the density on a bond between two like atoms of a non-metal or metalloid to those atoms.", "The remaining notes are on the crystal's structure and ground state.", "The gap of a halide in r²SCAN+rVV10 is typically 25 to 35% too narrow, by our tests."], "structure": {"cell": {"a": 10.805}, "sites": [["Cs", "8c", 0.25, 0.25, 0.25], ["K", "4a", 0, 0, 0], ["Sc", "4b", 0.5, 0.5, 0.5], ["Cl", "24e", 0.2708, 0, 0]], "relaxed_in": "r²SCAN+rVV10", "starting_structure": "a calculated one from the Materials Project"}, "values": {"mean_charges_e": {"Cs": 0.89, "K": 0.84, "Sc": 2.02, "Cl": -0.77}, "mean_basin_volumes_Å3": {"Cs": 40.5, "K": 18.7, "Sc": 9.4, "Cl": 34.2}}, "ground_state": {"method": "r²SCAN+rVV10", "program": "our DFT code", "energy_above_hull_meV_per_atom": 0, "magnetic_order": "none"}, "run_times": {"this_property": ["Our DFT code, r²SCAN+rVV10 single point with Bader charges (10 atoms, 5×5×5 k-mesh): 14 s on 4 vCPUs (AMD EPYC)."]}}